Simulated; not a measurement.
{"formula": "HfRuP", "space_group": "Pnma", "property": "electric field gradients and quadrupole couplings", "method": {"name": "r²SCAN", "program": "dft", "known_error": "In our tests on 74 crystals, 83 quadrupole couplings of various elements lay typically 10% from the measured ones, and within 25% four times in five, though small ones can be far off."}, "notes": ["The gradients are for atoms at rest. Vzz is the tensor's principal value of largest size. A coupling is the size of eQVzz/h, for the isotope's tabulated quadrupole moment Q (Stone, IAEA, INDC(NDS)-0833, 2021).", "Spin–orbit coupling is left out, which can move the gradients at and beside Hf. In our tests it moved some heavy elements' by next to nothing, and Bi's in Bi₂Se₃ by over half."], "caution": "Some of these results are doubtful; see the notes after them.", "values": {"sites": {"Hf": {"Vzz_1e21_V_per_m2": -10.5, "asymmetry": 0.22, "Vzz_axis": "along c", "isotope": "177Hf", "quadrupole_coupling_size_MHz": 859, "highest_NQR_line_MHz": 183}, "Ru": {"Vzz_1e21_V_per_m2": 4.34, "asymmetry": 0.09, "isotope": "101Ru", "quadrupole_coupling_size_MHz": 48.3, "highest_NQR_line_MHz": 14.5}, "P": {"Vzz_1e21_V_per_m2": 0.41, "asymmetry": 0.92}}}, "structure": {"cell": {"a": 6.37, "b": 3.852, "c": 7.297}, "sites": [["Hf", "4c", 0.0238, 0.25, 0.1804], ["Ru", "4c", 0.1539, 0.25, 0.5602], ["P", "4c", 0.2734, 0.25, 0.8769]], "relaxed_in": "r²SCAN", "starting_structure": "a calculated one from the Alexandria database"}, "ground_state": {"method": "r²SCAN", "program": "dft", "energy_above_hull_meV_per_atom": 0, "magnetic_order": "none"}, "notes_on_the_results": {"notes": ["At Ru and P, a coarser mesh of k-points may change the gradient by up to a quarter, or by 0.04 × 10²¹ V/m² where it is small.", "Where the asymmetry is near 1, Vzz's sign and axis say little."]}, "run_times": {"this_property": ["r²SCAN single point with electric field gradients (12 atoms, 1,008 k-points): 17 s on 16 vCPUs (AMD EPYC).", "r²SCAN single point with electric field gradients (12 atoms, 500 k-points): 28 s on 4 vCPUs (Intel Xeon).", "Together these used 6.4 vCPU-minutes."]}}